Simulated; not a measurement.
{"material": "amorphous Ge₃₀Sb₁₀Se₆₀", "nominal_atomic_percent": {"Ge": 30.0, "Sb": 10.0, "Se": 60.0}, "how_its_cells_were_made": "A learned potential (a NEP) cooled 6 melts of about 100 atoms (starting temperature 1200 K) at 0.7 K/ps, under 0.3 GPa, and another, PET-MAD, annealed them. VASP, in r²SCAN+rVV10 without spin, then relaxed each glass's atoms and volume at 0 K. The melts were cooled under a load, which was chosen to bring six trial glasses near their measured densities. So fast a quench leaves more disorder than a real glass has, and the composition may really crystallise or unmix.", "cell": "Number 3 of 6. One cell's values scatter about the glass's.", "atoms_in_the_cell": {"Ge": 30, "Sb": 10, "Se": 60}, "structure": {"method": "A learned potential's quench, last relaxed in r²SCAN+rVV10 by our DFT code.", "cubic_cell_side_angstrom": 14.364, "positions_angstrom": {"Ge": [[1.3, 2.55, 9.87], [10.82, 2.7, 1.51], [12.12, 2.47, 3.69], [0.9, 8.47, 13.77], [5.47, 8.35, 5.67], [1.96, 14.19, 6.87], [7.71, 4.1, 9.57], [1.59, 11.45, 2.15], [2.65, 10.82, 5.22], [1.8, 6.89, 3.66], [6.78, 11.99, 13.35], [7.54, 7.36, 3.01], [1.18, 12.2, 12.54], [13.13, 1.1, 7.84], [4.49, 3.96, 11.44], [10.4, 6.33, 1.23], [4.34, 2.69, 6.32], [11.95, 13.91, 2.17], [8.72, 11.86, 8.64], [8.17, 14.12, 1.53], [11.35, 3.85, 7.1], [13.57, 11.32, 0.88], [1.77, 6.26, 10.75], [14.04, 4.46, 4.24], [7.11, 5.35, 6.0], [7.74, 1.98, 4.32], [8.32, 8.95, 14.22], [2.17, 3.7, 1.54], [4.44, 9.63, 13.55], [8.05, 5.75, 12.82]], "Sb": [[5.52, 3.99, 1.18], [10.12, 0.57, 10.15], [12.41, 7.36, 5.77], [6.35, 10.8, 6.64], [5.15, 13.64, 5.18], [14.34, 9.79, 9.64], [0.68, 0.94, 0.26], [10.83, 8.98, 8.86], [12.43, 8.08, 2.36], [4.1, 13.88, 12.02]], "Se": [[13.63, 1.33, 10.19], [0.55, 6.31, 12.83], [10.04, 7.52, 13.4], [6.1, 0.51, 3.03], [4.09, 11.44, 3.5], [1.94, 13.24, 10.6], [1.59, 9.88, 11.92], [2.9, 0.74, 4.85], [1.71, 7.97, 9.07], [7.93, 5.49, 1.62], [2.44, 9.02, 1.09], [12.51, 8.43, 10.78], [13.31, 12.5, 13.07], [3.47, 5.42, 0.55], [10.81, 0.33, 4.05], [12.98, 9.06, 14.29], [0.48, 6.43, 5.82], [14.33, 3.39, 0.76], [5.31, 11.64, 11.47], [10.8, 0.6, 7.63], [2.9, 1.26, 8.56], [2.81, 12.85, 14.13], [5.25, 7.71, 3.36], [8.85, 10.89, 12.99], [14.07, 13.54, 6.84], [3.15, 8.73, 6.19], [12.65, 9.67, 7.06], [8.49, 3.92, 7.31], [2.48, 2.71, 11.95], [10.82, 4.32, 4.7], [6.4, 7.77, 13.52], [11.38, 11.65, 1.81], [4.13, 6.28, 11.08], [8.73, 9.26, 2.21], [13.94, 3.03, 6.77], [8.37, 2.26, 1.65], [3.09, 1.56, 1.18], [0.5, 10.66, 4.28], [14.34, 14.1, 2.5], [7.84, 13.85, 9.6], [5.72, 10.95, 0.81], [7.22, 10.01, 8.94], [0.87, 4.74, 9.14], [9.42, 2.99, 10.8], [6.17, 1.13, 6.77], [8.56, 7.08, 5.15], [5.43, 6.47, 7.2], [6.98, 14.29, 13.65], [6.17, 3.43, 13.02], [5.57, 2.98, 9.54], [11.44, 0.77, 0.18], [7.72, 6.28, 10.37], [14.18, 6.24, 2.14], [6.03, 3.96, 4.38], [3.02, 12.1, 7.26], [11.84, 6.17, 7.92], [10.75, 11.47, 9.72], [2.25, 4.29, 3.9], [8.74, 11.8, 6.23], [11.12, 4.43, 14.24]]}}, "density": {"method": "The volume that VASP's r²SCAN+rVV10 gave after the learned potential's quench.", "known_error": "It was about 4% under the measured density in 32 chalcogenide glasses and films.", "g_per_cm3": 4.56}, "thermal_conductivity": {"method": "Calculated by the harmonic theory of Allen and Feldman, in r²SCAN+rVV10 without spin, by our plane-wave PAW DFT code. That relaxed the cell's atoms again at its volume, to 0.003 eV/Å, and found its force constants by perturbation theory, at 300 eV and Γ. They were interpolated to 4×4×4 wavevectors, with the long-ranged forces of the Born charges. A mode's diffusivity sums its couplings to the others by the heat flux, and we gave that sum's delta function a Gaussian's standard deviation of 0.38 meV, which is four spacings of the lower half of the modes. The modes have Bose–Einstein statistics, and the structure is frozen at every temperature. Anharmonicity, the long free paths of sound waves, any electrons' heat and a film's interfaces are left out.", "known_error": "It usually reads low, and it failed its check on changes. For about 35 chalcogenide glasses and films at room temperature, it gave a median of about 0.75 of the measured value, and 0.6 to 1.15 for eight in ten. Most bulk selenides read about 0.7, as did Ge₂Sb₂Te₅, the best-measured film, while one laboratory's films and two Te-rich glasses mostly read high. It followed the changes among bulk Ge–Ga–Se glasses, but among like tellurides it did worse than assuming none. Other temperatures are unchecked, and many such glasses soften or crystallise below 600 K.", "at_300_k_w_per_m_k": 0.174, "along_x_y_and_z_at_300_k_w_per_m_k": [0.17, 0.199, 0.152], "by_temperature_w_per_m_k": {"100 K": 0.155, "150 K": 0.166, "200 K": 0.17, "250 K": 0.172, "300 K": 0.174, "400 K": 0.175, "500 K": 0.176, "600 K": 0.176}}, "dielectric_response": {"method": "Perturbation theory in r²SCAN+rVV10 by our DFT code, on one shifted k-point, with the ions' part from the harmonic modes at Γ. One soft mode can dominate that part in a cell.", "known_error": "These weren't checked against measurements, and defect levels in a quenched cell's gap can inflate them. In 99 chalcogenide cells the electronic constant was a median 6% above that of a method in VASP, and the static one 9%. In this cell, the program warned that the k-points may be too few for this response.", "electronic_dielectric_constant": 9.5, "static_dielectric_constant": 21.1, "mean_born_charges_e": {"Ge": 2.5, "Sb": 2.36, "Se": -1.64}}, "run_times": ["r²SCAN+rVV10 relaxation, perturbation theory with a field and Allen–Feldman sums in our DFT code (100 atoms): 1,008 s on 16 vCPUs (AMD EPYC)."]}